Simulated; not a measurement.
{"fragment": "Al(CH3)3", "formula": "AlC3H9", "covered_by": "iPr-amd*, 2 in the cell, or 1.1 a nm²", "abbreviations": {"iPr-amd": "N,N'-diisopropylacetamidinate, C8H17N2"}, "face": "θ-CuAl₂(001)", "about": "Part of a network of reactions for the thermal atomic layer deposition of CuAl2 on itself. The slab was cut from the crystal at rev-vdW-DF2's lattice (a = 6.044, c = 4.870 Å), and is 7.1 Å thick, with its lowest 55% of atoms held and Al outermost. In rev-vdW-DF2 it had the lowest surface energy of 29 endings of 9 low-index faces that aren't polar, each in its smallest cell, at chemical potentials midway between those of the film's equilibria with its two neighbouring solids. In rev-vdW-DF2's tests of this slab with Cl, CO and an adatom, a finer k-mesh than the energies' moved an energy of adsorption by up to 0.07 eV (5.8%), a wider cell (where the site was the same) by 0.02 eV (1.8%), and more held layers by 0.10 eV (8.0%), where the percentages are of those energies' mean size. The film is taken to be this form of the crystal, though it may grow in another, or be amorphous.", "method": "Plane-wave PAW DFT in our DFT code. rev-vdW-DF2 made the structures and vibrations, from starts that learned potentials proposed, and r²SCAN+rVV10, optB88-vdW and RPBE are single points on those structures. optB88-vdW is close kin to rev-vdW-DF2, so their agreement shows little. RPBE has no dispersion, so it binds large fragments too weakly, to the slab and to each other. A star marks what is adsorbed. Energies are electronic, with no zero-point energy unless they say so. PET-MAD ran with D3 dispersion. The slab is Al80Cu30, with its lowest 60 atoms held, in a cell of 1.83 nm² by 27.5 Å, with a dipole correction. Its k-mesh is 2×2 shifted for structures and 3×3 for energies, which are extrapolated from a Gaussian smearing of 0.2 eV. Each energy had a search for lower electronic states. rev-vdW-DF2's also tested for a magnet, and the other methods have spin only where it found one. In a bond or a structure the slab's atoms are marked (s) and the layer's (l), and z is from the slab's highest atom under the layer alone. Atoms count as bonded within 1.22 times the sum of their covalent radii plus 0.1 Å, and hollows of different stacking aren't told apart. Wavenumbers are with the slab held still, so by the reduced mass the stretch of a bond to one of its atoms is too low, by up to about half where that atom is much the lighter. The layer is held still too, so the stretch of a heavy atom's bond to one of its light atoms can be several times too low. The layer's copies are spectators, and whatever the equation names is added to them. Every structure has that same count, which stay whole on the slab but are arranged anew, and its energy is taken against the layer alone, as its own search arranged it, which needn't be the lowest way. What is added can squeeze the spectators into the rest of a small cell, which can cost more than on a wide face at this coverage. Only a metal atom that is added, bare or in a complex, may bond to spectators, and not if one of its ligands is their like. Any other bond to one counts as another species, and so as another step. Whether such a layer would form, or last at a process's temperature, isn't tested here.", "the_layer_alone_in_rev-vdW-DF2": {"copies_by_their_bonds": {"N to 1 Al (×2)": 2}}, "known_errors": ["Against 9 binding energies of H, O and small molecules on Ru, Rh and Ir, derived from measurements, the mean absolute error was 0.33 eV (29% of the mean size) in rev-vdW-DF2, 0.49 (43%) in r²SCAN+rVV10, 0.33 (29%) in optB88-vdW and 0.29 (25%) in RPBE. In rev-vdW-DF2, all of them were too strong. RPBE's error is mostly that of NH₃ and two alkanes, which it binds too weakly or not at all. In rev-vdW-DF2, 7 differences between them of over 0.2 eV (0.61 on average) were 25% off, and 100% had the right sign. So rev-vdW-DF2 missed our pass mark (0.2 eV and 25%, with differences under 50% off and 85% right in sign). Trends between faces are barely tested. No measured case had a halogen, a precursor or a large ligand, or was on Mo or a compound.", "In all 26 whole reactions that were checked against tabulated enthalpies (of metal halides, carbonyls and RuO₄), all four methods put the way from the gaseous precursor to the film too far uphill, by a mean 1.6 to 1.9 eV a molecule (47% to 57% of the mean size). Their spread doesn't show this error, and how it's shared among the steps is unknown.", "That check is of clean faces. Among spectators only two values were checked, water's binding among O on Ru and CO's barrier to burning among O on Rh (with 0.44 of a layer, against the measured 0.5), and the mean absolute error was 0.18 eV (20% of the mean size) in rev-vdW-DF2, 0.33 (37%) in r²SCAN+rVV10, 0.18 (21%) in optB88-vdW and 0.27 (30%) in RPBE. These are too few for a pass.", "A lower arrangement may exist. A fragment that is no step's reactant has seldom had such a start.", "Of 161 random states and tops on covered faces, a search twice as long from another seed found one lower by over 0.1 eV for 29 (18%), by 1.12 eV at most, and only a higher one for 25. It found one for 1 of the 2 that had none.", "In 14 random cases with no spin in the narrower cells, VASP's r²SCAN+rVV10 gave the saddles' heights over their two ends within 0.008 eV of this program's on average (1.0% of their mean size), and 0.04 eV at worst."], "search": "The learned potential PET-MAD relaxed 112 starts, and then 64 changes to the lowest. The starts brought the free molecule down onto the layer or into a hole in it, or took its poses from the clean face, so a lower form may lie behind a barrier. Another learned potential relaxed the lowest again. DFT relaxed 5 of the proposed structures.", "reaction": "Al(CH3)3(g) → Al(CH3)3*", "its_energy_eV": {"covered": {"rev-vdW-DF2": -0.99, "r²SCAN+rVV10": -1.15, "optB88-vdW": -1.09, "RPBE": 0.29, "range": "1.44 eV, 164% of their mean size (0.16 eV without RPBE)", "signs": "differ, but only by RPBE's"}, "clean": {"rev-vdW-DF2": -0.98, "r²SCAN+rVV10": -1.14, "optB88-vdW": -1.03, "RPBE": -0.21}}, "rise_from_the_clean_face_eV": {"rev-vdW-DF2": 0.0, "r²SCAN+rVV10": -0.01, "optB88-vdW": -0.06, "RPBE": 0.49, "range": "0.55 eV, 393% of their mean size (0.06 eV without RPBE)", "signs": "differ, but only by RPBE's"}, "entrance": "PET-MAD pressed the molecule through the layer onto the slab and lifted it off in several ways, and DFT relaxed only the highest point of the lowest one or two, with the height of its centre held and springs that keep its bonds from stretching far, which can raise it. A point whose layer then moved by over 0.8 Å is passed over, so the easiest way in may be lower. It lay 4.0 Å from the slab, and at -0.36 eV against the free molecule in rev-vdW-DF2. So no clear barrier over the gas was seen, but the potential may hide one further in. The layer moved by up to 0.6 Å in that relaxation, so a point further in may lie higher.", "in_rev-vdW-DF2": {"bonded": "Al to 2 Al; C to 1 Al", "bonded_on_the_clean_face": "Al to 2 Al; C to 1 Al", "bonds_to_the_slab_Å": {"Al1–Al(s)": [2.7, 2.73], "C2–Al(s)": [2.27]}, "own_bonds_Å": {"Al1–C2": 2.15, "Al1–C6": 1.98, "Al1–C10": 1.99}, "bader_charge_e": -0.32, "bader_charges_e": {"Al1": 2.04, "C2": -0.88, "C6": -0.68, "C10": -0.71}, "work_function_eV": {"the_layer_alone": 2.96, "with_it": 3.07}, "wavenumbers_cm-1": "60 74 98 111 117 137 147 151 156 186 206 258 409 523 551 567 596 624 668 678 702 1155 1163 1181 1370 1388 1391 1395 1396 1408 2879 2891 2911 2925 2961 2990 2991 3002 3018", "to_the_nearest_spectators_Å": ["H9–H(l) 2.30", "H3–H(l) 2.74"], "structure_Å": "Al1 0.00 0.00 2.00; C2 1.73 -1.27 2.12; H3 1.40 -2.31 2.30; H4 1.79 -0.76 3.10; H5 2.78 -1.29 1.79; C6 -1.29 -1.01 3.12; H7 -0.81 -1.30 4.08; H8 -2.16 -0.38 3.36; H9 -1.66 -1.92 2.63; C10 0.56 1.76 2.75; H11 -0.17 2.57 2.59; H12 1.55 2.13 2.43; H13 0.62 1.60 3.85; Al(s) -1.20 -0.02 -0.44; Al(s) 1.40 -0.94 -0.10; H(l) -1.52 -4.20 2.88; H(l) 2.31 -4.56 3.58"}, "notes": ["Some of the clean face's values are from a cell of another width."], "run_times": ["a search for a fragment's layers with the learned potential PET-MAD (245 atoms): 4,345 s on 16 vCPUs (AMD EPYC).", "anneals by molecular dynamics, and relaxations with a learned potential, and not DFT (164 atoms): 120 s on one shared H100.", "relaxations with a learned potential, and not DFT, 2 runs (164 to 177 atoms): 2 s each on one shared H100.", "rev-vdW-DF2 relaxation of a slab in our DFT code, 10 runs (164 to 177 atoms): 222 to 1,267 s each on 16 vCPUs (AMD EPYC, Intel Xeon).", "rev-vdW-DF2 single point on a slab in our DFT code, with a search for lower electronic states, 5 runs (164 to 177 atoms): 65 to 797 s each on 16 vCPUs (AMD EPYC, Intel Xeon).", "a search for a fragment's poses with the learned potential PET-MAD (123 atoms): 1,104 s on 16 vCPUs (AMD EPYC).", "a search for a fragment's poses among spectators with the learned potential PET-MAD (177 atoms): 4,432 s on 16 vCPUs (AMD EPYC).", "r²SCAN+rVV10 single point on a slab in our DFT code, with a search for lower electronic states, 4 runs (164 to 177 atoms): 195 to 369 s each on 16 vCPUs (AMD EPYC).", "optB88-vdW single point on a slab in our DFT code, with a search for lower electronic states, 4 runs (164 to 177 atoms): 109 to 154 s each on 16 vCPUs (AMD EPYC, Intel Xeon).", "RPBE single point on a slab in our DFT code, with a search for lower electronic states, 4 runs (164 to 177 atoms): 78 to 109 s each on 16 vCPUs (AMD EPYC, Intel Xeon).", "rev-vdW-DF2 force constants of an adsorbate by finite differences in our DFT code, 3 runs (177 atoms): 939 to 1,261 s each on 16 vCPUs (AMD EPYC).", "rev-vdW-DF2 relaxation with a molecule's height held in our DFT code, with the learned potential PET-MAD choosing the steps, 2 runs (177 atoms): 266 to 538 s each on 16 vCPUs (AMD EPYC, Intel Xeon).", "a run of our DFT code that needed more memory (177 atoms): 242 s on 16 vCPUs (AMD EPYC).", "rev-vdW-DF2 single point on a slab in our DFT code, with a search for lower electronic states (177 atoms): 778 s on 32 vCPUs (Intel Xeon)."]}